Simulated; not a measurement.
{"formula": "Nb3Se2", "space_group": "I4/mmm", "property": "phonon-limited electrical resistivity", "method": {"name": "Harmonic phonons and their coupling to the electrons by linear response in r²SCAN, without spin–orbit coupling, and then the Boltzmann equation, whose result our own script scales to the converged plasma energy", "program": "dft", "known_error": "In our tests it gave 0.35 to 1.6 times the measured resistivities of 37 compounds, and typically 0.85 times."}, "notes": ["The mesh of phonons stands for a supercell 15 Å wide. The electrons' smearing of 0.4 eV, with which the phonons were calculated, can hide a weak charge-density wave. For the sums over the Fermi surface, the phonons and their coupling were interpolated onto a much denser mesh.", "The resistivity that is given without an axis is the inverse of the conductivity's mean over directions, the mean free path is a mean too, and the plasma energy a root mean square.", "In our tests on 20 superconductors, λ in r²SCAN was typically 1.5 times the value inferred from experiment."], "caution": "Some of these results are doubtful; see the notes after them.", "values": {"resistivity_300K_microohm_cm": 28, "resistivity_by_axis_300K_microohm_cm": {"a": 19, "c": 400}, "resistivity_rise_300K_percent_per_K": 0.36, "resistivity_77K_microohm_cm": 4.1, "resistivity_of_8nm_wire_along_best_of_three_axes_300K_microohm_cm": 32, "current_weighted_mean_free_path_300K_nm": 7.9, "drude_lifetime_300K_fs": 11, "electronic_thermal_conductivity_by_wiedemann_franz_300K_W_per_m_K": 27, "plasma_energy_eV": 4.1, "plasma_energy_by_axis_eV": {"a": 5.0, "c": 1.0}, "root_mean_square_fermi_speed_1e6_m_per_s": 0.63, "states_of_both_spins_at_fermi_level_per_eV_per_atom": 0.33, "electron_phonon_coupling_lambda": 0.4, "transport_electron_phonon_coupling": 0.42, "phonon_energy_below_which_half_of_the_transport_coupling_lies_meV": 18, "phonon_energy_below_which_half_of_the_resistivity_at_77K_lies_meV": 16}, "structure": {"cell": {"a": 3.401, "c": 16.912}, "sites": [["Nb", "2a", 0, 0, 0], ["Nb", "4e", 0, 0, 0.4067], ["Se", "4e", 0, 0, 0.1642]], "relaxed_in": "r²SCAN+rVV10", "starting_structure": "a calculated one from the Open Quantum Materials Database"}, "ground_state": {"method": "r²SCAN+rVV10", "program": "dft", "energy_above_hull_meV_per_atom": 22, "magnetic_order": "none"}, "notes_on_the_results": {"notes": ["The values aren't for the structure given, but for the one to which it relaxes again in r²SCAN without dispersion forces, where its volume is 3.7% larger and its cell's proportions change by 3%.", "The density of states is averaged over much less than 0.1 eV, and a mean over that range differs from it.", "In μΩ cm, the resistivity is 1207 times the transport coupling, λ_tr, over the square of the plasma energy in eV, times 0.95 for how fully 300 K excites the phonons, and times 0.95 for the rest: the current favours the states that scatter least, and the bands change within kT of the Fermi level. The rise with temperature and the value at 77 K are by Ziman's formula, which at 77 K lay 10 to 80% above the full Boltzmann equation in our tests.", "The wire is a square one along a, the best of three directions at right angles, whose walls scatter every electron diffusely. Wires in other directions may differ: in our two tests on cubic metals, they gave up to 7% more in NiAl, and about twice as much in ReO₃.", "The mean free path isn't scaled to the converged plasma energy, and its convergence with the mesh for the Fermi surface wasn't checked. With an eighth of the points on the mesh for the Fermi surface, the resistivity comes out within 1%, and the wire's differs by under 1%. The full mesh's density of states is within 3% of the converged one. The phonons' own mesh wasn't refined. The phonons were calculated directly at none of the wavevectors that would double the primitive cell, so an instability there could be missed."]}, "run_times": {"this_property": ["r²SCAN single point (5 atoms, 100 k-points): 5 s on 4 vCPUs (Intel Xeon).", "r²SCAN relaxation, 2 runs (5 atoms): 7 s (512 k-points, 7 steps) and 17 s (800 k-points, 6 steps) on 4 vCPUs.", "r²SCAN DFPT electron–phonon coupling with its ground state, Boltzmann resistivity and Eliashberg equations (5 atoms, 200 k-points, 25-point q-mesh, 5,400-point fine k- and q-mesh): 10 min on 16 vCPUs (Intel Xeon).", "Together these used 2.7 vCPU-hours."]}}